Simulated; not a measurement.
{"property": "hyperfine couplings of a paramagnetic defect, as ESR and ENDOR would see them", "host": "monoclinic HfO₂", "formula": "HfO2", "defect": "an interstitial Rh", "symbol": "Rh_i", "charge": 2, "spin_S": "1/2", "method": "Every coupling is calculated by DFT, and not measured, in the plane-wave PAW program VASP 6.6.1 (a patched build), with the tensors as in Szász, Hornos, Marsman and Gali (Phys. Rev. B 88, 075202). Each is under its method's name: the screened hybrid HSE06; DD-PBE0, an unscreened hybrid with a share of 1/ε∞ = 0.22 of exact exchange (with ε∞ from r²SCAN in our DFT code); the meta-GGA r²SCAN; or the GGA PBEsol. With less exact exchange a trapped carrier tends to spread further. The cell has 144 sites, on r²SCAN's lattice from our DFT code, with the Γ point alone, a cutoff of 400 eV and the PAW files Hf_sv, O and Rh_sv_GW. The starting structure and the spin came from an earlier search over sites, shapes and spins, in r²SCAN and HSE06 in our DFT code. HSE06 relaxed it at that spin, aiming at forces under 0.05 eV/Å. Each method was then made self-consistent at that one structure and spin, from HSE06's orbitals. The contact term includes VASP's perturbative term for the core's polarisation at O and Rh, which VASP finds with a GGA's potential in every method. It leaves out the frozen core's polarisation at Hf. No quadrupole coupling is given for Hf, as the field gradient there depends too much on the PAW file or on spin–orbit coupling. The calculation is scalar-relativistic, with no spin–orbit coupling, and so has no g shift and no orbital term. It has no vibrations either. Nuclear spins, moments and abundances are from EasySpin's table, after Stone (IAEA INDC(NDS)-0658 and 0650).", "lab_check": "For transition-metal guests' own nuclei, the method missed its check against 28 measured couplings: HSE06's median error in a coupling's size was 39%, with 8 within 30%. DD-PBE0's was 39%, r²SCAN's 51% and PBEsol's 48%. Even the 16 d³ and d⁵ ions of V to Fe, which have little orbital moment, were all too small in size in HSE06, by 30 to 57%. The 5 d⁷ and d⁸ ions of Co, Ni and Cu, whose orbital term is left out, were all too large, by 15 to 216%. For nuclei other than transition-metal guests' own, the method passed its check against 73 measured couplings of 45 centres: HSE06's median error in a coupling's size was 7%, with 65 within 30%. DD-PBE0's was 7%, r²SCAN's 10% and PBEsol's 19%. HSE06's median error in 16 measured quadrupole couplings' sizes was 8%, and 58 of 71 centres had the point group of their source's model. Signs weren't checked, and many of the measured values were read from abstracts or from others' tables. Another 8 measured centres have no finished calculation.", "known_error": "In tests in HSE06 on a few centres, the largest coupling of the atom with the most spin changed by up to 7% in a cell twice as large (5 centres, in SiC, AlN, Si₃N₄ and HfO₂), by up to 3% with a higher cutoff and finer grids (9 centres), and by under 1% when relaxed further (10). In the first two of those tests, weaker couplings changed by up to 11% and 6%. All of those were at the Γ point. For five more centres in smaller cells of InGaZnO₄, In₂O₃ and ZnO, three of them at a mean-value point, the higher cutoff and finer grids changed none by over 4%. In narrower gaps the spin reaches further, and the errors are larger: for Se⁺ in Si, in PBEsol, 512 sites on a mesh changed the nearest Si's coupling by about 20%, and a weaker one by over a factor of two. Each PAW file was tested on a few small radicals or free ions, against all-electron X2C in PySCF in the same functional, with the coupling's operator by our own code. Each isotope below has VASP's error in a for the worst test with s-like spin, and for the worst with pure p or d spin, whose a comes from polarisation alone, where there was such a test. Those errors are percentages of the all-electron HSE06 value, and a positive one lies on the side away from zero. With p or d spin, much of r²SCAN's and PBEsol's difference from HSE06 in a is this error in the core's treatment, so b and the atoms' spins compare the functionals more fairly. The field gradients weren't tested in that way. Quadrupole couplings of B, Zn, Ga, Ge and In may be somewhat off. Searching 47 defects again, with three times the random moves, found a state that was over 0.1 eV lower at 5 of their 154 stable charges (3%), all in oxides.", "definitions": "Couplings are for H = S·A·I, with the state's whole spin S, and include the sign of the isotope's magnetic moment. The isotropic part a is the contact term. The axial part b is half of the dipolar principal value of largest size, so an axial tensor has a + 2b along its axis and a − b across it. At g = 2, 28.0 MHz splits a line by 1 mT. Vzz is the electric field gradient's principal value of largest size, and η is |Vxx − Vyy|/|Vzz|. In the methods other than HSE06, b and Vzz are from the principal values whose axes lie nearest to HSE06's. An atom's spin is the net spin, in electrons, of all the space that is nearer to it than to any other atom, so a vacancy's is shared among its neighbours. The parts by angular momentum are those within its PAW sphere, which misses much of a diffuse orbital and can take in some of a neighbour's. Places are in Å from the defect's middle. They and the axes are in the Cartesian frame of the primitive cell below. A small v is a vacancy.", "notes": ["Spin lies in the d shell of Rh. Except in high-spin d⁵ and octahedral d³, the missing orbital term can change its couplings by up to a factor of three, or even their sign."], "structure_in_HSE06": {"in_words": "One Rh lies between the sites, with 4 O at 2.00 to 2.01 Å and 2 Hf at 2.57 Å.", "atoms_as_element_x_y_z_spin": ["Rh 0.00 0.00 0.00 0.82", "O 0.52 -1.73 -0.86 0.01", "O -0.53 1.73 0.86 0.01", "O 0.03 0.89 -1.80 0.00", "O -0.03 -0.89 1.80 0.00", "Hf -1.90 0.22 1.71 0.00", "Hf 1.90 -0.23 -1.71 0.00", "O 2.29 1.23 -0.14 0.07", "O -2.30 -1.24 0.14 0.07", "Hf -1.28 2.45 -1.08 0.00", "Hf 1.28 -2.45 1.08 0.00"]}, "spin_on_all_atoms_by_element": {"HSE06": {"Hf": 0.0, "O": 0.18, "Rh": 0.81}, "DD-PBE0": {"Hf": 0.0, "O": 0.19, "Rh": 0.81}, "r²SCAN": {"Hf": 0.0, "O": 0.21, "Rh": 0.79}, "PBEsol": {"Hf": 0.01, "O": 0.28, "Rh": 0.72}}, "isotopes": {"¹⁰³Rh": {"I": "1/2", "γ/2π_MHz/T": -1.348, "natural_abundance_percent": 100.0, "tests_on_radicals": {"with pure d spin": {"all_electron_a_in_HSE06_MHz": 95.3, "VASP's_error_percent": {"HSE06": 2, "r²SCAN": 7, "PBEsol": 1}}}}, "¹⁷O": {"I": "5/2", "γ/2π_MHz/T": -5.774, "Q_barn": -0.0256, "natural_abundance_percent": 0.038, "tests_on_radicals": {"with s-like spin": {"all_electron_a_in_HSE06_MHz": -275, "VASP's_error_percent": {"HSE06": 3, "r²SCAN": 15, "PBEsol": 6}}, "with pure p spin": {"all_electron_a_in_HSE06_MHz": -58.8, "VASP's_error_percent": {"HSE06": 5, "r²SCAN": 69, "PBEsol": 19}}, "VASP's_error_in_b_in_HSE06_percent": 2}}, "¹⁷⁷Hf": {"I": "7/2", "γ/2π_MHz/T": 1.728, "Q_barn": 3.37, "natural_abundance_percent": 18.6, "tests_on_radicals": {"with pure d spin": "none", "with s-like spin": {"all_electron_a_in_HSE06_MHz": 511, "VASP's_error_percent": {"HSE06": 10, "r²SCAN": 10, "PBEsol": 12}}, "VASP's_error_in_b_in_HSE06_percent": -7}}}, "about_the_shells": "No symmetry was imposed on the runs. The approximate point group has those of the crystal's operations that keep the nearby atoms within 0.07 Å (0.2 Å in a flexible network, if its bonds match), and the main spins and their couplings within 15%, in HSE06 or on a mesh if one was run. Spins and tensors are averaged over it, since the supercell and its k-point often have less symmetry than the defect. Where they split like nuclei by more than that, the group found is too low. A shell is the nuclei of one element that lie about as far from the defect's middle and whose principal values match within about 5% of the largest, by symmetry or by chance. Its values are their mean, and its place, neighbours and axis are those of one of them. Only the defect's own atoms, those with the most spin and the most strongly coupled are given, and none that lies nearly as close to the defect's image in the next cell. The values are for one frozen structure, whose spin can be gathered on fewer atoms than ESR finds. A real centre that hops or tunnels between like distortions shows their average, and one on another of the host's sites may differ.", "approximate_point_group": "Ci", "shells": [{"nucleus": "¹⁰³Rh", "count": 1, "role": "the defect's own and the one with the most spin in HSE06", "place_Å": "0.00 0.00 0.00", "neighbours": "4 O at 2.00 to 2.01 Å and 2 Hf at 2.57 Å", "spin_on_each_atom": {"HSE06": 0.815, "DD-PBE0": 0.808, "r²SCAN": 0.788, "PBEsol": 0.718}, "spin_in_its_sphere_in_HSE06": {"s": 0.023, "p": 0.001, "d": 0.736}, "isotropic_a_MHz": {"HSE06": -101, "DD-PBE0": -100, "r²SCAN": -91.5, "PBEsol": -116}, "core's_part_of_a_in_HSE06_MHz": 13.6, "axial_b_MHz": {"HSE06": -19.3, "DD-PBE0": -19.4, "r²SCAN": -16.8, "PBEsol": -19.2}, "principal_values_in_HSE06_MHz": [-139, -87.3, -75.6], "axis_of_b_in_HSE06": "0.87 0.47 0.14"}, {"nucleus": "¹⁷O", "count": 2, "place_Å": "-2.30 -1.24 0.14", "from_the_nearest_atom_with_the_most_spin_Å": 2.61, "neighbours": "4 Hf at 2.18 to 2.28 Å", "spin_on_each_atom": {"HSE06": 0.074, "DD-PBE0": 0.076, "r²SCAN": 0.082, "PBEsol": 0.095}, "spin_in_its_sphere_in_HSE06": {"s": 0.005, "p": 0.059}, "isotropic_a_MHz": {"HSE06": -40.7, "DD-PBE0": -40.4, "r²SCAN": -45.5, "PBEsol": -38.5}, "core's_part_of_a_in_HSE06_MHz": 9.3, "axial_b_MHz": {"HSE06": -11.7, "DD-PBE0": -11.9, "r²SCAN": -13.0, "PBEsol": -14.2}, "principal_values_in_HSE06_MHz": [-64.1, -29.1, -29.0], "axis_of_b_in_HSE06": "0.90 0.41 -0.11", "quadrupole_coupling_eQVzz/h_MHz": {"HSE06": -1.71, "DD-PBE0": -1.74, "r²SCAN": -1.82, "PBEsol": -2.05}, "η_in_HSE06": 0.9}, {"nucleus": "¹⁷O", "count": 2, "place_Å": "0.52 -1.73 -0.86", "from_the_nearest_atom_with_the_most_spin_Å": 2.0, "neighbours": "1 Rh at 2.00 Å and 3 Hf at 2.13 to 2.21 Å", "spin_on_each_atom": {"HSE06": 0.01, "DD-PBE0": 0.011, "r²SCAN": 0.012, "PBEsol": 0.018}, "spin_in_its_sphere_in_HSE06": {"p": 0.005}, "isotropic_a_MHz": {"HSE06": -3.28, "DD-PBE0": -3.24, "r²SCAN": -4.29, "PBEsol": -2.52}, "core's_part_of_a_in_HSE06_MHz": 0.97, "axial_b_MHz": {"HSE06": -3.19, "DD-PBE0": -3.24, "r²SCAN": -3.68, "PBEsol": -3.62}, "principal_values_in_HSE06_MHz": [-9.67, -0.97, 0.8], "axis_of_b_in_HSE06": "0.55 0.76 0.34", "quadrupole_coupling_eQVzz/h_MHz": {"HSE06": -4.58, "DD-PBE0": -4.59, "r²SCAN": -4.6, "PBEsol": -4.61}, "η_in_HSE06": 0.38}, {"nucleus": "¹⁷⁷Hf", "count": 2, "place_Å": "-3.92 -2.39 1.09", "from_the_nearest_atom_with_the_most_spin_Å": 4.72, "neighbours": "7 O at 2.02 to 2.29 Å", "spin_on_each_atom": {"HSE06": 0.005, "DD-PBE0": 0.005, "r²SCAN": 0.006, "PBEsol": 0.008}, "spin_in_its_sphere_in_HSE06": {"p": 0.001, "d": 0.004}, "isotropic_a_MHz": {"HSE06": 6.84, "DD-PBE0": 6.99, "r²SCAN": 6.99, "PBEsol": 6.53}, "axial_b_MHz": {"HSE06": 1.23, "DD-PBE0": 1.28, "r²SCAN": 1.38, "PBEsol": 1.75}, "principal_values_in_HSE06_MHz": [9.3, 5.69, 5.54], "axis_of_b_in_HSE06": "0.74 0.60 -0.30"}, {"nucleus": "¹⁷O", "count": 2, "place_Å": "-0.03 -0.89 1.80", "from_the_nearest_atom_with_the_most_spin_Å": 2.01, "neighbours": "1 Rh at 2.01 Å and 3 Hf at 2.16 to 2.19 Å", "spin_on_each_atom": {"HSE06": 0.001, "DD-PBE0": 0.001, "r²SCAN": 0.0, "PBEsol": 0.005}, "spin_in_its_sphere_in_HSE06": {"p": -0.002}, "isotropic_a_MHz": {"HSE06": -2.28, "DD-PBE0": -2.3, "r²SCAN": -2.48, "PBEsol": -1.91}, "core's_part_of_a_in_HSE06_MHz": -0.34, "axial_b_MHz": {"HSE06": -0.79, "DD-PBE0": -0.84, "r²SCAN": -0.71, "PBEsol": -1.36}, "principal_values_in_HSE06_MHz": [-3.86, -1.54, -1.45], "axis_of_b_in_HSE06": "0.08 -0.57 0.81", "quadrupole_coupling_eQVzz/h_MHz": {"HSE06": -4.7, "DD-PBE0": -4.71, "r²SCAN": -4.7, "PBEsol": -4.76}, "η_in_HSE06": 0.62}, {"nucleus": "¹⁷⁷Hf", "count": 2, "place_Å": "1.90 -0.23 -1.71", "from_the_nearest_atom_with_the_most_spin_Å": 2.57, "neighbours": "7 O at 2.04 to 2.25 Å and 1 Rh at 2.57 Å", "spin_on_each_atom": {"HSE06": -0.003, "DD-PBE0": -0.003, "r²SCAN": -0.003, "PBEsol": -0.002}, "spin_in_its_sphere_in_HSE06": {"d": -0.003}, "isotropic_a_MHz": {"HSE06": -2.57, "DD-PBE0": -2.62, "r²SCAN": -2.62, "PBEsol": -2.49}, "axial_b_MHz": {"HSE06": 0.48, "DD-PBE0": 0.49, "r²SCAN": 0.47, "PBEsol": 0.54}, "principal_values_in_HSE06_MHz": [-3.35, -2.75, -1.6], "axis_of_b_in_HSE06": "0.76 0.45 -0.47"}, {"nucleus": "¹⁷O", "count": 2, "place_Å": "-4.61 -1.73 -0.80", "from_the_nearest_atom_with_the_most_spin_Å": 4.99, "neighbours": "3 Hf at 2.04 to 2.12 Å", "spin_on_each_atom": {"HSE06": 0.003, "DD-PBE0": 0.003, "r²SCAN": 0.004, "PBEsol": 0.007}, "spin_in_its_sphere_in_HSE06": {"p": 0.002}, "isotropic_a_MHz": {"HSE06": -0.93, "DD-PBE0": -0.95, "r²SCAN": -1.37, "PBEsol": -1.17}, "core's_part_of_a_in_HSE06_MHz": 0.38, "axial_b_MHz": {"HSE06": -0.59, "DD-PBE0": -0.62, "r²SCAN": -0.81, "PBEsol": -1.12}, "principal_values_in_HSE06_MHz": [-2.11, -0.35, -0.33], "axis_of_b_in_HSE06": "0.90 0.29 0.31", "quadrupole_coupling_eQVzz/h_MHz": {"HSE06": -0.79, "DD-PBE0": -0.76, "r²SCAN": -0.63, "PBEsol": -0.59}, "η_in_HSE06": 0.82}, {"nucleus": "¹⁷⁷Hf", "count": 2, "place_Å": "-6.35 -2.80 -1.08", "from_the_nearest_atom_with_the_most_spin_Å": 7.03, "neighbours": "7 O at 2.04 to 2.24 Å", "spin_on_each_atom": {"HSE06": 0.0, "DD-PBE0": 0.0, "r²SCAN": 0.0, "PBEsol": 0.001}, "isotropic_a_MHz": {"HSE06": 1.6, "DD-PBE0": 1.73, "r²SCAN": 2.27, "PBEsol": 3.36}, "axial_b_MHz": {"HSE06": 0.1, "DD-PBE0": 0.1, "r²SCAN": 0.14, "PBEsol": 0.25}, "principal_values_in_HSE06_MHz": [1.8, 1.53, 1.48], "axis_of_b_in_HSE06": "0.82 0.45 0.35"}], "agreement_between_methods": {"about": "Each is against HSE06. The overlap is 1 − Σ|s − s′|/Σ(|s| + |s′|) over all atoms, and is 1 where their spins are the same. The counts and the mean are over the shells above that have a principal value of 5 MHz or more in HSE06, and the mean is of the changes' sizes, in the principal value whose axis lies nearest to that of HSE06's largest. DD-PBE0 has nearly HSE06's share of exact exchange in this host, so their agreement is little test.", "DD-PBE0": {"overlap_of_the_atoms'_spins": 0.99, "shells_with_the_same_sign_of_a": "4 of 4", "same_strongest_shell": true, "mean_change_in_the_largest_principal_value_percent": 1}, "r²SCAN": {"overlap_of_the_atoms'_spins": 0.97, "shells_with_the_same_sign_of_a": "4 of 4", "same_strongest_shell": true, "mean_change_in_the_largest_principal_value_percent": 12}, "PBEsol": {"overlap_of_the_atoms'_spins": 0.9, "shells_with_the_same_sign_of_a": "4 of 4", "same_strongest_shell": true, "mean_change_in_the_largest_principal_value_percent": 6}}, "host_crystal": {"space_group": "P2_1/c", "primitive_cell_Å": ["5.1136 0.0000 -0.0068", "0.0000 5.1816 0.0000", "-0.8647 0.0000 5.2237"], "supercell_matrix": [[-1, 2, -1], [1, 2, 1], [2, -1, -1]], "nearest_image_Å": 12.4}, "run_times": ["a rough start in PBEsol or PBEsol+U, an HSE06 relaxation, and the couplings in HSE06 and then in the three other methods, in VASP (145 atoms): 9,419 s on 16 vCPUs (AMD EPYC)."]}